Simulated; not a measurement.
{"formula": "UFeC2", "space_group": "P4/nmm", "property": "a calculation that gave no result", "of": {"calculation": "the Raman spectrum"}, "method": {"name": "the Raman spectrum, for the crystal as relaxed in r²SCAN", "program": "dft"}, "notes": ["The remaining notes are on the crystal's structure and ground state.", "r²SCAN puts the magnetic metals Cr, Fe and Co too low in energy beside many of their compounds, so one that has been made can seem unstable, most of all where that element is among its competing phases.", "A partly filled 5f shell has several states in r²SCAN, and a calculation can end in one that is up to 0.1 eV per atom above the lowest, with another gap and another ranking of the magnetic orders. In our tests, r²SCAN's volumes for metals with moments on uranium ran from 4% too small to 7% too large. In our tests against measurement, r²SCAN bound uranium's carbides too weakly, by 0.05 to 0.3 eV per atom, and most where they have least carbon.", "DFT can miss strong correlation in the 5f bands of uranium, so the real states at the Fermi level may be quite different.", "r²SCAN can give a metal moments that are too large, or that the real one lacks, and can choose the wrong order."], "caution": "The crystal's structure or ground state is in some doubt; see the notes after the results.", "structure": {"origin_choice": 2, "cell": {"a": 3.485, "c": 7.632}, "sites": [["U", "2c", 0.25, 0.25, 0.3273], ["Fe", "2a", 0.75, 0.25, 0], ["C", "2c", 0.25, 0.25, 0.6359], ["C", "2c", 0.25, 0.25, 0.8256]], "relaxed_in": "r²SCAN", "starting_structure": "a calculated one from the Materials Project"}, "ground_state": {"method": "r²SCAN", "program": "dft", "energy_above_hull_meV_per_atom": 56, "magnetic_order": "antiferromagnetic"}, "notes_on_the_results": {"notes": ["The electrons changed their state as the atoms were moved, so the forces give no frequencies.", "The remaining notes are on the crystal's structure and ground state.", "The ground state's moments on uranium are the spins alone, without the orbital moments that spin–orbit coupling brings. The real moments on uranium, and their order, may be quite different, and in many such metals they vanish."]}, "run_times": {"this_calculation": ["r²SCAN finite-difference Γ-point phonons with their ground state, with its SCF unconverged (16 atoms, 484 k-points, spin-polarised): 15 min on 16 vCPUs (AMD EPYC).", "r²SCAN finite-difference Γ-point phonons with their ground state, stopped by an error (16 atoms, 484 k-points, spin-polarised): 4.5 h on 16 vCPUs (Intel Xeon).", "Together these used 76 vCPU-hours."]}}